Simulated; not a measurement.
{"material": "Au on GaN(000-1)", "family": "contacts to nitride semiconductors", "design": {"semiconductor": "GaN", "face": "(000-1)", "contact": "Au"}, "name": "Au on GaN(000-1)", "semiconductor": "GaN", "semiconductor_face": "(000-1)", "contact": "Au", "contact_structure": "fcc", "contact_space_group": "Fm-3m", "spin": "none, so any magnetic order is left out", "terminating_element": null, "segregated_element": null, "method": "Periodic cells of alternating semiconductor and contact, each with two interfaces and its own orientation of the contact, which takes the strain. The learned potential PET-MAD chose each cell's endings and arrangement. Our DFT code then relaxed all but the semiconductor's middle in r²SCAN (PAW, 480 eV). A barrier joins r²SCAN's Fermi level to the bulk's HSE06 band edges through the electrostatic potential in that middle, with spin–orbit coupling in the valence edge. It is the named face's, and the interface energy is the mean of that face's and the opposite one's. The interface energy is against the bulk semiconductor and the strained contact, whose strain energy is the learned potential's, at the chemical potentials given, and against the pure element for any added atoms. A relaxation has settled once its forces are under 0.12 eV/Å and the next step promises under 0.03 eV, or once they are under 0.35 eV/Å and two steps have gained under 0.03 eV.", "check_against_measurements": {"summary": "This method failed its comparison with measurements on such contacts. Against published electron barriers of 13 contacts on GaN and AlN, it was 1.16 eV off (root mean square), though studies of n-type and p-type layers differ by more than that among themselves. Within one study, the difference between two contacts was 1.00 eV off, which is worse than the 0.42 eV of predicting none. AlGaN₂, BN, most compounds and interface energies are unchecked. That comparison came before the search was made to favour stoichiometric faces, and a rerun of most of its cases was still worse than predicting none. The calculated gaps of GaN and AlN are 3.15 and 5.61 eV, against a measured 3.43 (Liu et al., MRS Proceedings) and 6.02 (Physical Review B 82, 075208, 2010). So these values are this method's, and aren't known to be a real contact's.", "properties": {}}, "notes": ["on this polar face the barrier is rough, as the potential's slope in the semiconductor's middle is followed in a straight line to the face", "every interface is clean and at 0 K; the search lets the outer 3 to 4 Å of each crystal mix, which for a reactive metal can take up most or all of the contact, as that may be only 11 Å thick", "the search is short and can miss the lowest arrangement, and the barriers have no image lowering or band bending", "the k-mesh is shifted to leave out the zone's centre, so states at a band's very edge aren't sampled; a negative barrier means that the Fermi level lies in the band, and its size is rough", "VASP supplied the band edges' small steps from the k-mesh to the true extrema, and the spin–orbit shift", "the search could add or remove outer atoms, so the element that meets the contact needn't be the one that usually ends this face"], "electron_barrier_eV": 0.69, "hole_barrier_eV": 2.46, "hse06_band_gap_eV": 3.15, "interface_energy_J_per_m2": 1.03, "values_are": "means over the cells", "cells_without_a_result": 0, "barrier_standard_error_eV": 0.14, "barrier_standard_error_is": "from the 0.27 eV by which such a contact's cells usually scatter", "chemical_potentials_against_the_elements_eV": {"Ga": -0.65, "N": -0.65, "Au": 0.0}, "cells": [{"contact_face": "(111)", "contact_strains_percent": [-3.6, -3.6], "area_angstrom2": 61.6, "formula": "Au50Ga70N63", "electron_barrier_eV": 0.62, "hole_barrier_eV": 2.53, "interface_energy_J_per_m2": 0.92, "rough_electron_barrier_at_the_opposite_face_eV": 1.06, "k_mesh": [4, 4, 1], "largest_force_eV_per_angstrom": 0.114, "relaxation_settled": true, "thickest_mixed_layer_angstrom": 0.0, "contact_atoms": 50, "contact_atoms_over_3.6_angstrom_from_the_semiconductors": 36, "structure_from_the_learned_potential": {"lattice_angstrom": [[6.377, 5.523, 0.0], [-7.971, 2.761, 0.0], [1.971, 0.668, 40.062]], "species": ["Au", "Au", "Au", "Au", "Au", "Au", "Au", "Au", "Au", "Au", "Au", "Au", "Au", "Au", "Au", "Au", "Au", "Au", "Ga", "Ga", "Ga", "Ga", "Ga", "Ga", "Ga", "N", "N", "N", "N", "N", "N", "N", "Ga", "Ga", "Ga", "Ga", "Ga", "Ga", "Ga", "N", "N", "N", "N", "N", "N", "N", "Ga", "Ga", "Ga", "Ga", "Ga", "Ga", "Ga", "N", "N", "N", "N", "N", "N", "N", "Ga", "Ga", "Ga", "Ga", "Ga", "Ga", "Ga", "N", "N", "N", "N", "N", "N", "N", "Ga", "Ga", "Ga", "Ga", "Ga", "Ga", "Ga", "N", "N", "N", "N", "N", "N", "N", "Ga", "Ga", "Ga", "Ga", "Ga", "Ga", "Ga", "N", "N", "N", "N", "N", "N", "N", "Ga", "Ga", "Ga", "Ga", "Ga", "Ga", "Ga", "N", "N", "N", "N", "N", "N", "N", "Ga", "Ga", "Ga", "Ga", "Ga", "Ga", "Ga", "N", "N", "N", "N", "N", "N", "N", "Ga", "Ga", "Ga", "Ga", "Ga", "Ga", "Ga", "N", "N", "N", "N", "N", "N", "N", "Ga", "Ga", "Ga", "Ga", "Ga", "Ga", "Ga", "Au", "Au", "Au", "Au", "Au", "Au", "Au", "Au", "Au", "Au", "Au", "Au", "Au", "Au", "Au", "Au", "Au", "Au", "Au", "Au", "Au", "Au", "Au", "Au", "Au", "Au", "Au", "Au", "Au", "Au", "Au", "Au"], "cartesian_positions_angstrom": [[0.009, 2.086, -15.757], [1.604, 6.686, -15.778], [-2.66, 3.011, -15.776], [2.139, 3.93, -15.758], [-5.306, 3.93, -15.767], [4.266, 5.773, -15.738], [-1.048, 7.601, -15.724], [-0.527, 4.837, -15.737], [-3.184, 5.769, -15.71], [2.703, 5.462, -13.191], [-4.305, 2.68, -13.195], [-1.609, 1.839, -13.174], [0.582, 3.602, -13.153], [-6.958, 3.59, -13.148], [0.006, 6.326, -13.16], [-2.136, 4.541, -13.093], [-4.785, 5.422, -13.097], [-2.657, 7.3, -13.073], [1.602, 2.758, -10.742], [-3.184, 5.521, -10.73], [6.374, 5.514, -10.723], [-1.596, 2.76, -10.712], [-0.003, 5.526, -10.692], [3.187, 5.515, -10.676], [-4.773, 2.756, -10.678], [-6.377, 3.68, -10.065], [0.003, 3.675, -10.064], [-1.59, 0.916, -10.053], [3.19, 3.671, -10.051], [-3.182, 3.683, -10.049], [-1.597, 6.44, -10.045], [1.593, 6.437, -10.038], [-6.379, 3.681, -8.09], [0.002, 3.676, -8.09], [3.189, 3.674, -8.084], [-1.596, 6.44, -8.082], [-1.591, 0.918, -8.083], [-3.185, 3.682, -8.082], [1.594, 6.439, -8.072], [-4.784, 2.761, -7.47], [-1.593, 2.758, -7.468], [3.191, 5.517, -7.467], [1.594, 2.757, -7.468], [-0.002, 5.516, -7.467], [0.002, -0.003, -7.466], [-3.189, 5.52, -7.462], [-4.782, 2.762, -5.503], [-3.188, 5.522, -5.5], [-1.593, 2.76, -5.503], [0.0, 5.521, -5.502], [0.002, 0.0, -5.502], [1.594, 2.761, -5.503], [3.189, 5.521, -5.502], [-6.376, 3.681, -4.876], [3.188, 3.68, -4.876], [-3.188, 3.68, -4.876], [-1.594, 6.442, -4.876], [-1.594, 0.918, -4.876], [-0.0, 3.68, -4.876], [1.594, 6.442, -4.877], [-6.377, 3.682, -2.917], [3.188, 3.682, -2.917], [-3.188, 3.682, -2.917], [-1.594, 6.443, -2.917], [-1.594, 0.92, -2.917], [0.0, 3.682, -2.917], [1.594, 6.443, -2.917], [-4.783, 2.761, -2.277], [-3.188, 5.522, -2.277], [-1.594, 2.761, -2.277], [0.0, 5.522, -2.277], [0.0, 0.0, -2.277], [1.594, 2.761, -2.277], [3.188, 5.522, -2.277], [-4.783, 2.761, -0.32], [-3.188, 5.522, -0.32], [-1.594, 2.761, -0.32], [0.0, 5.522, -0.32], [0.0, 0.0, -0.32], [1.594, 2.761, -0.32], [3.188, 5.522, -0.32], [-6.377, 3.682, 0.32], [3.188, 3.682, 0.32], [-3.188, 3.682, 0.32], [-1.594, 6.443, 0.32], [-1.594, 0.92, 0.32], [0.0, 3.682, 0.32], [1.594, 6.443, 0.32], [-6.377, 3.682, 2.277], [3.188, 3.682, 2.277], [-3.188, 3.682, 2.277], [-1.594, 6.443, 2.277], [-1.594, 0.92, 2.277], [0.0, 3.682, 2.277], [1.594, 6.443, 2.277], [-4.783, 2.761, 2.917], [-3.188, 5.522, 2.917], [-1.594, 2.761, 2.917], [0.0, 5.522, 2.917], [0.0, 0.0, 2.917], [1.594, 2.761, 2.917], [3.188, 5.522, 2.917], [-4.785, 2.765, 4.864], [-3.188, 5.528, 4.866], [-1.593, 2.762, 4.866], [0.004, 5.526, 4.864], [0.002, 0.003, 4.863], [1.595, 2.765, 4.863], [3.188, 5.526, 4.863], [-6.379, 3.687, 5.516], [3.185, 3.687, 5.512], [-3.192, 3.684, 5.502], [-1.59, 6.447, 5.51], [-1.594, 0.917, 5.512], [0.002, 3.686, 5.511], [1.597, 6.448, 5.516], [-3.196, 3.684, 7.441], [-1.584, 6.454, 7.453], [-1.595, 0.913, 7.455], [0.009, 3.689, 7.454], [3.18, 3.692, 7.456], [1.598, 6.449, 7.461], [-6.383, 3.69, 7.461], [-1.594, 2.762, 8.065], [-3.188, 5.531, 8.066], [-4.793, 2.767, 8.115], [0.006, 5.53, 8.114], [1.595, 2.763, 8.129], [-7.97, 2.768, 8.13], [3.185, 5.528, 8.133], [-1.595, 2.76, 9.986], [-3.187, 5.528, 9.987], [-4.792, 2.783, 10.056], [0.005, 5.534, 10.057], [1.596, 2.777, 10.08], [6.37, 5.526, 10.082], [3.198, 5.525, 10.086], [-3.186, 3.687, 10.621], [-0.012, 3.692, 10.669], [-1.596, 6.437, 10.678], [3.204, 3.676, 10.71], [-1.594, 0.94, 10.709], [1.596, 6.467, 10.738], [-6.386, 3.691, 10.76], [-2.949, 3.788, 12.564], [-0.32, 3.576, 12.593], [-1.83, 6.17, 12.602], [3.514, 3.503, 12.652], [-1.558, 1.262, 12.662], [1.639, 6.573, 12.661], [-6.461, 3.724, 12.708], [1.562, 3.011, 14.172], [3.276, 5.508, 14.214], [-0.006, 5.518, 14.226], [-1.728, 8.071, 14.236], [-4.564, 3.044, 14.255], [-2.775, 1.85, 16.388], [-0.642, 3.667, 16.343], [-3.304, 4.563, 16.389], [-1.202, 6.421, 16.599], [1.504, 5.498, 16.641], [4.181, 4.574, 16.644], [-0.128, 0.98, 16.72], [-5.473, 2.728, 16.798], [2.061, 2.74, 16.819], [-4.892, 4.285, 19.272], [0.395, 2.451, 19.226], [-7.034, 2.437, 19.259], [-2.247, 3.361, 19.025], [-1.723, 0.613, 19.199], [-2.779, 6.116, 19.125], [-4.366, 1.518, 19.227], [2.539, 4.294, 19.247], [-0.128, 5.202, 19.147], [1.458, 1.218, 21.799], [-1.2, 2.146, 21.716], [5.714, 4.899, 21.758], [-3.847, 3.062, 21.733], [3.055, 5.824, 21.754], [3.593, 3.062, 21.759], [0.393, 6.74, 21.79], [0.922, 3.984, 21.75], [-1.73, 4.902, 21.684]]}, "structure_relaxed_in_r2scan": {"lattice_angstrom": [[6.377, 5.523, 0.0], [-7.971, 2.761, 0.0], [2.002, 0.683, 40.017]], "species": ["Au", "Au", "Au", "Au", "Au", "Au", "Au", "Au", "Au", "Au", "Au", "Au", "Au", "Au", "Au", "Au", "Au", "Au", "Ga", "Ga", "Ga", "Ga", "Ga", "Ga", "Ga", "N", "N", "N", "N", "N", "N", "N", "Ga", "Ga", "Ga", "Ga", "Ga", "Ga", "Ga", "N", "N", "N", "N", "N", "N", "N", "Ga", "Ga", "Ga", "Ga", "Ga", "Ga", "Ga", "N", "N", "N", "N", "N", "N", "N", "Ga", "Ga", "Ga", "Ga", "Ga", "Ga", "Ga", "N", "N", "N", "N", "N", "N", "N", "Ga", "Ga", "Ga", "Ga", "Ga", "Ga", "Ga", "N", "N", "N", "N", "N", "N", "N", "Ga", "Ga", "Ga", "Ga", "Ga", "Ga", "Ga", "N", "N", "N", "N", "N", "N", "N", "Ga", "Ga", "Ga", "Ga", "Ga", "Ga", "Ga", "N", "N", "N", "N", "N", "N", "N", "Ga", "Ga", "Ga", "Ga", "Ga", "Ga", "Ga", "N", "N", "N", "N", "N", "N", "N", "Ga", "Ga", "Ga", "Ga", "Ga", "Ga", "Ga", "N", "N", "N", "N", "N", "N", "N", "Ga", "Ga", "Ga", "Ga", "Ga", "Ga", "Ga", "Au", "Au", "Au", "Au", "Au", "Au", "Au", "Au", "Au", "Au", "Au", "Au", "Au", "Au", "Au", "Au", "Au", "Au", "Au", "Au", "Au", "Au", "Au", "Au", "Au", "Au", "Au", "Au", "Au", "Au", "Au", "Au"], "cartesian_positions_angstrom": [[-0.026, 2.062, -15.752], [1.572, 6.667, -15.784], [-2.696, 2.99, -15.805], [2.117, 3.913, -15.769], [-5.336, 3.91, -15.782], [4.238, 5.752, -15.73], [-1.074, 7.578, -15.701], [-0.552, 4.81, -15.72], [-3.208, 5.742, -15.692], [2.711, 5.455, -13.184], [-4.288, 2.672, -13.196], [-1.595, 1.818, -13.177], [0.603, 3.627, -13.139], [-6.961, 3.613, -13.136], [0.01, 6.344, -13.159], [-2.112, 4.507, -13.052], [-4.77, 5.399, -13.055], [-2.646, 7.268, -13.06], [1.603, 2.762, -10.755], [-3.179, 5.524, -10.749], [6.373, 5.515, -10.755], [-1.598, 2.773, -10.745], [-0.0, 5.526, -10.725], [3.192, 5.524, -10.688], [-4.772, 2.762, -10.69], [-6.377, 3.682, -10.065], [0.002, 3.682, -10.066], [-1.588, 0.925, -10.061], [3.194, 3.68, -10.052], [-3.183, 3.687, -10.043], [-1.593, 6.444, -10.049], [1.594, 6.444, -10.044], [-6.379, 3.684, -8.101], [0.002, 3.683, -8.103], [3.192, 3.678, -8.095], [-1.595, 6.446, -8.096], [-1.589, 0.924, -8.1], [-3.183, 3.686, -8.091], [1.593, 6.444, -8.087], [-4.782, 2.766, -7.463], [-1.59, 2.763, -7.462], [3.192, 5.523, -7.465], [1.594, 2.762, -7.465], [-0.001, 5.522, -7.461], [0.002, 0.003, -7.462], [-3.186, 5.525, -7.456], [-4.782, 2.764, -5.507], [-3.187, 5.524, -5.504], [-1.592, 2.762, -5.507], [0.0, 5.523, -5.506], [0.001, 0.002, -5.507], [1.594, 2.762, -5.508], [3.19, 5.524, -5.508], [-6.376, 3.684, -4.871], [3.188, 3.683, -4.871], [-3.187, 3.682, -4.871], [-1.593, 6.445, -4.87], [-1.593, 0.922, -4.871], [0.001, 3.683, -4.87], [1.595, 6.444, -4.872], [-6.377, 3.682, -2.917], [3.188, 3.682, -2.917], [-3.188, 3.682, -2.917], [-1.594, 6.443, -2.917], [-1.594, 0.92, -2.917], [0.0, 3.682, -2.917], [1.594, 6.443, -2.917], [-4.783, 2.761, -2.277], [-3.188, 5.522, -2.277], [-1.594, 2.761, -2.277], [0.0, 5.522, -2.277], [0.0, 0.0, -2.277], [1.594, 2.761, -2.277], [3.188, 5.522, -2.277], [-4.783, 2.761, -0.32], [-3.188, 5.522, -0.32], [-1.594, 2.761, -0.32], [0.0, 5.522, -0.32], [0.0, 0.0, -0.32], [1.594, 2.761, -0.32], [3.188, 5.522, -0.32], [-6.377, 3.682, 0.32], [3.188, 3.682, 0.32], [-3.188, 3.682, 0.32], [-1.594, 6.443, 0.32], [-1.594, 0.92, 0.32], [0.0, 3.682, 0.32], [1.594, 6.443, 0.32], [-6.377, 3.682, 2.277], [3.188, 3.682, 2.277], [-3.188, 3.682, 2.277], [-1.594, 6.443, 2.277], [-1.594, 0.92, 2.277], [0.0, 3.682, 2.277], [1.594, 6.443, 2.277], [-4.783, 2.761, 2.917], [-3.188, 5.522, 2.917], [-1.594, 2.761, 2.917], [0.0, 5.522, 2.917], [0.0, 0.0, 2.917], [1.594, 2.761, 2.917], [3.188, 5.522, 2.917], [-4.791, 2.76, 4.865], [-3.193, 5.525, 4.868], [-1.598, 2.759, 4.868], [-0.002, 5.523, 4.866], [-0.004, -0.0, 4.865], [1.59, 2.761, 4.865], [3.183, 5.523, 4.865], [-6.384, 3.683, 5.514], [3.18, 3.684, 5.511], [-3.197, 3.68, 5.5], [-1.595, 6.445, 5.51], [-1.599, 0.915, 5.512], [-0.002, 3.683, 5.51], [1.591, 6.444, 5.516], [-3.207, 3.678, 7.443], [-1.593, 6.449, 7.457], [-1.603, 0.908, 7.46], [-0.001, 3.684, 7.458], [3.168, 3.688, 7.459], [1.587, 6.443, 7.466], [-6.392, 3.685, 7.464], [-1.604, 2.758, 8.06], [-3.199, 5.526, 8.061], [-4.801, 2.761, 8.107], [-0.004, 5.523, 8.113], [1.585, 2.758, 8.125], [-7.978, 2.762, 8.125], [3.177, 5.523, 8.128], [-1.609, 2.76, 9.988], [-3.206, 5.524, 9.988], [-4.801, 2.775, 10.056], [-0.011, 5.524, 10.069], [1.576, 2.773, 10.088], [6.364, 5.52, 10.086], [3.185, 5.52, 10.091], [-3.201, 3.684, 10.617], [-0.03, 3.684, 10.678], [-1.616, 6.432, 10.676], [3.185, 3.672, 10.705], [-1.604, 0.936, 10.694], [1.582, 6.458, 10.729], [-6.391, 3.685, 10.754], [-2.95, 3.839, 12.572], [-0.356, 3.559, 12.623], [-1.846, 6.173, 12.612], [3.459, 3.515, 12.659], [-1.508, 1.238, 12.646], [1.623, 6.556, 12.658], [-6.377, 3.735, 12.709], [1.524, 2.984, 14.193], [3.306, 5.541, 14.184], [-0.014, 5.499, 14.215], [-1.661, 8.077, 14.22], [-4.519, 3.008, 14.253], [-2.727, 1.866, 16.325], [-0.569, 3.68, 16.319], [-3.242, 4.601, 16.262], [-1.14, 6.443, 16.618], [1.547, 5.535, 16.636], [4.229, 4.612, 16.611], [-0.066, 0.993, 16.687], [-5.4, 2.773, 16.819], [2.14, 2.766, 16.843], [-4.904, 4.275, 19.307], [0.376, 2.44, 19.197], [-7.052, 2.426, 19.25], [-2.268, 3.347, 18.902], [-1.734, 0.606, 19.153], [-2.802, 6.101, 19.07], [-4.382, 1.506, 19.229], [2.523, 4.288, 19.249], [-0.145, 5.186, 19.128], [1.459, 1.211, 21.796], [-1.196, 2.138, 21.672], [5.718, 4.893, 21.732], [-3.84, 3.055, 21.709], [3.059, 5.82, 21.727], [3.592, 3.058, 21.746], [0.394, 6.73, 21.806], [0.918, 3.981, 21.725], [-1.733, 4.898, 21.607]]}}, {"contact_face": "(100)", "contact_strains_percent": [-4.3, -5.3], "area_angstrom2": 61.6, "formula": "Au45Ga70N63", "electron_barrier_eV": 0.69, "hole_barrier_eV": 2.46, "interface_energy_J_per_m2": 0.89, "rough_electron_barrier_at_the_opposite_face_eV": 1.12, "k_mesh": [6, 2, 1], "largest_force_eV_per_angstrom": 0.1, "relaxation_settled": true, "thickest_mixed_layer_angstrom": 0.0, "contact_atoms": 45, "contact_atoms_over_3.6_angstrom_from_the_semiconductors": 32, "structure_from_the_learned_potential": {"lattice_angstrom": [[4.783, 2.761, 0.0], [-7.971, 8.284, 0.0], [2.912, -0.557, 38.668]], "species": ["Au", "Au", "Au", "Au", "Au", "Au", "Au", "Au", "Au", "Au", "Au", "Au", "Au", "Au", "Au", "Au", "Ga", "Ga", "Ga", "Ga", "Ga", "Ga", "Ga", "N", "N", "N", "N", "N", "N", "N", "Ga", "Ga", "Ga", "Ga", "Ga", "Ga", "Ga", "N", "N", "N", "N", "N", "N", "N", "Ga", "Ga", "Ga", "Ga", "Ga", "Ga", "Ga", "N", "N", "N", "N", "N", "N", "N", "Ga", "Ga", "Ga", "Ga", "Ga", "Ga", "Ga", "N", "N", "N", "N", "N", "N", "N", "Ga", "Ga", "Ga", "Ga", "Ga", "Ga", "Ga", "N", "N", "N", "N", "N", "N", "N", "Ga", "Ga", "Ga", "Ga", "Ga", "Ga", "Ga", "N", "N", "N", "N", "N", "N", "N", "Ga", "Ga", "Ga", "Ga", "Ga", "Ga", "Ga", "N", "N", "N", "N", "N", "N", "N", "Ga", "Ga", "Ga", "Ga", "Ga", "Ga", "Ga", "N", "N", "N", "N", "N", "N", "N", "Ga", "Ga", "Ga", "Ga", "Ga", "Ga", "Ga", "N", "N", "N", "N", "N", "N", "N", "Ga", "Ga", "Ga", "Ga", "Ga", "Ga", "Ga", "Au", "Au", "Au", "Au", "Au", "Au", "Au", "Au", "Au", "Au", "Au", "Au", "Au", "Au", "Au", "Au", "Au", "Au", "Au", "Au", "Au", "Au", "Au", "Au", "Au", "Au", "Au", "Au", "Au"], "cartesian_positions_angstrom": [[1.258, 6.373, -15.495], [-4.92, 6.021, -15.501], [2.65, 3.954, -15.497], [-6.318, 8.437, -15.498], [-3.929, 9.821, -15.498], [0.261, 2.572, -15.488], [-2.53, 7.404, -15.486], [-1.131, 4.992, -15.48], [-3.006, 5.521, -13.203], [-1.605, 3.089, -13.198], [-4.416, 7.947, -13.192], [-0.205, 0.662, -13.177], [2.161, 2.088, -13.161], [-2.001, 9.292, -13.143], [0.775, 4.5, -13.12], [-0.605, 6.9, -13.1], [0.013, 5.526, -10.738], [-1.581, 8.284, -10.732], [1.605, 2.76, -10.713], [0.004, 0.005, -10.703], [-4.774, 8.274, -10.692], [-3.184, 5.517, -10.684], [-1.594, 2.764, -10.687], [-1.585, 6.443, -10.057], [0.009, 3.68, -10.057], [-3.182, 9.206, -10.06], [-6.369, 9.198, -10.055], [3.188, 3.684, -10.051], [-4.78, 6.434, -10.049], [-3.19, 3.678, -10.046], [-1.591, 6.441, -8.09], [0.003, 3.68, -8.09], [-3.186, 9.202, -8.092], [-3.191, 3.677, -8.086], [1.596, 0.917, -8.088], [-4.784, 6.437, -8.087], [3.188, 3.679, -8.087], [-1.593, 2.759, -7.466], [-4.781, 8.28, -7.467], [-3.187, 5.52, -7.467], [-0.0, -0.003, -7.466], [1.594, 2.757, -7.466], [-1.596, 8.28, -7.465], [-0.002, 5.518, -7.465], [-4.781, 8.283, -5.505], [-3.187, 5.522, -5.505], [-1.594, 8.283, -5.504], [-1.594, 2.761, -5.504], [0.0, 5.522, -5.503], [0.001, -0.001, -5.504], [1.595, 2.761, -5.504], [-6.376, 9.203, -4.875], [-4.782, 6.441, -4.875], [-3.188, 9.203, -4.875], [-3.188, 3.681, -4.874], [-1.594, 6.442, -4.874], [3.189, 3.681, -4.875], [-0.0, 3.68, -4.874], [-6.377, 9.204, -2.917], [-4.783, 6.443, -2.917], [-3.188, 9.204, -2.917], [-3.188, 3.682, -2.917], [-1.594, 6.443, -2.917], [3.188, 3.682, -2.917], [0.0, 3.682, -2.917], [-4.783, 8.284, -2.277], [-3.188, 5.522, -2.277], [-1.594, 8.284, -2.277], [-1.594, 2.761, -2.277], [0.0, 5.522, -2.277], [0.0, 0.0, -2.277], [1.594, 2.761, -2.277], [-4.783, 8.284, -0.32], [-3.188, 5.522, -0.32], [-1.594, 8.284, -0.32], [-1.594, 2.761, -0.32], [0.0, 5.522, -0.32], [0.0, 0.0, -0.32], [1.594, 2.761, -0.32], [-6.377, 9.204, 0.32], [-4.783, 6.443, 0.32], [-3.188, 9.204, 0.32], [-3.188, 3.682, 0.32], [-1.594, 6.443, 0.32], [3.188, 3.682, 0.32], [0.0, 3.682, 0.32], [-6.377, 9.204, 2.277], [-4.783, 6.443, 2.277], [-3.188, 9.204, 2.277], [-3.188, 3.682, 2.277], [-1.594, 6.443, 2.277], [3.188, 3.682, 2.277], [0.0, 3.682, 2.277], [-4.783, 8.284, 2.917], [-3.188, 5.522, 2.917], [-1.594, 8.284, 2.917], [-1.594, 2.761, 2.917], [0.0, 5.522, 2.917], [0.0, 0.0, 2.917], [1.594, 2.761, 2.917], [-4.782, 8.287, 4.864], [-3.188, 5.526, 4.863], [-1.593, 8.287, 4.863], [-1.593, 2.764, 4.865], [0.001, 5.526, 4.864], [0.002, 0.003, 4.865], [1.594, 2.764, 4.863], [-6.376, 9.207, 5.514], [-4.782, 6.446, 5.512], [-3.188, 9.206, 5.511], [-3.188, 3.685, 5.51], [-1.595, 6.446, 5.511], [3.188, 3.683, 5.51], [0.001, 3.684, 5.513], [3.184, 3.683, 7.452], [-3.189, 3.688, 7.452], [-3.187, 9.206, 7.453], [-4.783, 6.446, 7.454], [-1.595, 6.448, 7.454], [0.004, 3.687, 7.457], [-6.374, 9.21, 7.458], [-0.002, 0.004, 8.1], [-1.594, 2.763, 8.099], [-0.0, 5.53, 8.106], [-4.78, 8.285, 8.108], [-3.189, 5.527, 8.108], [-1.594, 8.287, 8.109], [1.594, 2.765, 8.121], [-7.964, 8.284, 10.03], [-1.594, 2.774, 10.029], [0.0, 5.545, 10.045], [-4.769, 8.281, 10.049], [-3.193, 5.533, 10.048], [-1.592, 8.284, 10.049], [1.585, 2.761, 10.068], [-0.002, 3.7, 10.687], [-6.368, 9.202, 10.69], [-3.186, 3.685, 10.692], [-3.188, 9.211, 10.695], [3.19, 3.687, 10.689], [-1.602, 6.455, 10.707], [-4.781, 6.438, 10.713], [3.214, 3.693, 12.602], [-0.27, 3.879, 12.616], [-6.362, 8.888, 12.622], [-2.936, 3.818, 12.632], [-2.956, 9.366, 12.637], [-1.651, 6.23, 12.66], [-5.004, 6.516, 12.669], [0.107, 1.925, 14.139], [0.036, 7.264, 14.211], [-3.254, 7.446, 14.219], [1.533, 4.612, 14.234], [-4.816, 10.064, 14.244], [-2.925, 9.773, 16.372], [-2.53, 3.559, 16.394], [-0.183, 4.971, 16.411], [-5.314, 8.345, 16.405], [-3.921, 5.943, 16.475], [3.645, 3.9, 16.475], [-1.564, 7.376, 16.482], [1.286, 2.544, 16.514], [0.77, 0.626, 18.682], [-0.626, 3.048, 18.686], [-2.018, 5.435, 18.688], [-3.418, 7.863, 18.713], [3.163, 2.007, 18.723], [1.766, 4.432, 18.73], [0.355, 6.849, 18.714], [-5.828, 6.515, 18.684], [1.272, 2.529, 20.946], [-0.124, 4.947, 20.935], [-1.523, 7.362, 20.935], [-2.916, 9.779, 20.934], [-1.115, 1.153, 20.949], [-2.515, 3.564, 20.941], [-3.913, 5.977, 20.941], [-5.306, 8.395, 20.933]]}, "structure_relaxed_in_r2scan": {"lattice_angstrom": [[4.783, 2.761, 0.0], [-7.971, 8.284, 0.0], [2.887, -0.569, 38.592]], "species": ["Au", "Au", "Au", "Au", "Au", "Au", "Au", "Au", "Au", "Au", "Au", "Au", "Au", "Au", "Au", "Au", "Ga", "Ga", "Ga", "Ga", "Ga", "Ga", "Ga", "N", "N", "N", "N", "N", "N", "N", "Ga", "Ga", "Ga", "Ga", "Ga", "Ga", "Ga", "N", "N", "N", "N", "N", "N", "N", "Ga", "Ga", "Ga", "Ga", "Ga", "Ga", "Ga", "N", "N", "N", "N", "N", "N", "N", "Ga", "Ga", "Ga", "Ga", "Ga", "Ga", "Ga", "N", "N", "N", "N", "N", "N", "N", "Ga", "Ga", "Ga", "Ga", "Ga", "Ga", "Ga", "N", "N", "N", "N", "N", "N", "N", "Ga", "Ga", "Ga", "Ga", "Ga", "Ga", "Ga", "N", "N", "N", "N", "N", "N", "N", "Ga", "Ga", "Ga", "Ga", "Ga", "Ga", "Ga", "N", "N", "N", "N", "N", "N", "N", "Ga", "Ga", "Ga", "Ga", "Ga", "Ga", "Ga", "N", "N", "N", "N", "N", "N", "N", "Ga", "Ga", "Ga", "Ga", "Ga", "Ga", "Ga", "N", "N", "N", "N", "N", "N", "N", "Ga", "Ga", "Ga", "Ga", "Ga", "Ga", "Ga", "Au", "Au", "Au", "Au", "Au", "Au", "Au", "Au", "Au", "Au", "Au", "Au", "Au", "Au", "Au", "Au", "Au", "Au", "Au", "Au", "Au", "Au", "Au", "Au", "Au", "Au", "Au", "Au", "Au"], "cartesian_positions_angstrom": [[1.279, 6.387, -15.454], [-4.897, 6.032, -15.474], [2.664, 3.967, -15.458], [-6.301, 8.443, -15.453], [-3.913, 9.833, -15.465], [0.276, 2.584, -15.448], [-2.506, 7.423, -15.434], [-1.105, 5.008, -15.433], [-2.986, 5.543, -13.195], [-1.581, 3.09, -13.188], [-4.399, 7.984, -13.179], [-0.176, 0.654, -13.165], [2.168, 2.115, -13.141], [-1.965, 9.3, -13.113], [0.794, 4.519, -13.076], [-0.581, 6.913, -13.048], [0.002, 5.524, -10.759], [-1.589, 8.277, -10.756], [1.592, 2.76, -10.735], [-0.005, -0.003, -10.723], [-4.786, 8.274, -10.708], [-3.196, 5.514, -10.696], [-1.604, 2.758, -10.701], [-1.598, 6.438, -10.058], [-0.003, 3.676, -10.06], [-3.192, 9.202, -10.063], [-6.379, 9.195, -10.059], [3.179, 3.681, -10.056], [-4.789, 6.432, -10.052], [-3.199, 3.676, -10.049], [-1.595, 6.441, -8.1], [-0.002, 3.68, -8.101], [-3.19, 9.202, -8.102], [-3.195, 3.677, -8.095], [1.591, 0.917, -8.1], [-4.788, 6.438, -8.097], [3.184, 3.679, -8.098], [-1.597, 2.759, -7.464], [-4.785, 8.281, -7.465], [-3.191, 5.52, -7.463], [-0.003, -0.003, -7.464], [1.591, 2.758, -7.463], [-1.599, 8.281, -7.462], [-0.005, 5.519, -7.461], [-4.784, 8.282, -5.509], [-3.19, 5.521, -5.508], [-1.596, 8.282, -5.507], [-1.596, 2.76, -5.508], [-0.002, 5.521, -5.507], [-0.002, -0.001, -5.509], [1.592, 2.76, -5.508], [-6.378, 9.203, -4.872], [-4.784, 6.442, -4.872], [-3.19, 9.203, -4.871], [-3.19, 3.68, -4.871], [-1.596, 6.442, -4.87], [3.187, 3.68, -4.872], [-0.001, 3.68, -4.871], [-6.377, 9.204, -2.917], [-4.783, 6.443, -2.917], [-3.188, 9.204, -2.917], [-3.188, 3.682, -2.917], [-1.594, 6.443, -2.917], [3.188, 3.682, -2.917], [0.0, 3.682, -2.917], [-4.783, 8.284, -2.277], [-3.188, 5.522, -2.277], [-1.594, 8.284, -2.277], [-1.594, 2.761, -2.277], [0.0, 5.522, -2.277], [0.0, 0.0, -2.277], [1.594, 2.761, -2.277], [-4.783, 8.284, -0.32], [-3.188, 5.522, -0.32], [-1.594, 8.284, -0.32], [-1.594, 2.761, -0.32], [0.0, 5.522, -0.32], [0.0, 0.0, -0.32], [1.594, 2.761, -0.32], [-6.377, 9.204, 0.32], [-4.783, 6.443, 0.32], [-3.188, 9.204, 0.32], [-3.188, 3.682, 0.32], [-1.594, 6.443, 0.32], [3.188, 3.682, 0.32], [0.0, 3.682, 0.32], [-6.377, 9.204, 2.277], [-4.783, 6.443, 2.277], [-3.188, 9.204, 2.277], [-3.188, 3.682, 2.277], [-1.594, 6.443, 2.277], [3.188, 3.682, 2.277], [0.0, 3.682, 2.277], [-4.783, 8.284, 2.917], [-3.188, 5.522, 2.917], [-1.594, 8.284, 2.917], [-1.594, 2.761, 2.917], [0.0, 5.522, 2.917], [0.0, 0.0, 2.917], [1.594, 2.761, 2.917], [-4.783, 8.286, 4.866], [-3.189, 5.525, 4.865], [-1.594, 8.285, 4.865], [-1.593, 2.763, 4.867], [0.0, 5.524, 4.866], [0.0, 0.002, 4.867], [1.593, 2.762, 4.866], [-6.376, 9.207, 5.513], [-4.783, 6.445, 5.508], [-3.188, 9.206, 5.508], [-3.188, 3.684, 5.508], [-1.594, 6.445, 5.508], [3.187, 3.682, 5.509], [0.001, 3.683, 5.513], [3.182, 3.681, 7.456], [-3.19, 3.688, 7.455], [-3.187, 9.205, 7.456], [-4.783, 6.446, 7.456], [-1.595, 6.446, 7.456], [0.004, 3.685, 7.464], [-6.374, 9.211, 7.463], [-0.003, 0.004, 8.092], [-1.595, 2.762, 8.092], [-0.0, 5.53, 8.1], [-4.78, 8.285, 8.102], [-3.189, 5.528, 8.1], [-1.593, 8.286, 8.1], [1.594, 2.764, 8.121], [-7.97, 8.283, 10.032], [-1.598, 2.768, 10.031], [0.001, 5.543, 10.05], [-4.77, 8.281, 10.053], [-3.193, 5.531, 10.05], [-1.593, 8.282, 10.05], [1.586, 2.759, 10.085], [-0.008, 3.698, 10.679], [-6.371, 9.196, 10.686], [-3.185, 3.686, 10.685], [-3.187, 9.21, 10.686], [3.191, 3.687, 10.699], [-1.601, 6.453, 10.701], [-4.782, 6.439, 10.704], [3.223, 3.689, 12.634], [-0.273, 3.862, 12.616], [-6.377, 8.876, 12.627], [-2.915, 3.829, 12.637], [-2.941, 9.371, 12.638], [-1.654, 6.222, 12.667], [-5.005, 6.508, 12.671], [0.13, 1.938, 14.14], [0.035, 7.261, 14.211], [-3.254, 7.451, 14.218], [1.504, 4.653, 14.225], [-4.809, 10.013, 14.24], [-2.941, 9.785, 16.388], [-2.516, 3.554, 16.388], [-0.176, 4.976, 16.439], [-5.322, 8.345, 16.428], [-3.917, 5.94, 16.483], [3.668, 3.915, 16.479], [-1.568, 7.386, 16.49], [1.309, 2.563, 16.52], [0.777, 0.637, 18.673], [-0.617, 3.057, 18.677], [-2.023, 5.439, 18.673], [-3.43, 7.865, 18.701], [3.171, 2.015, 18.717], [1.773, 4.445, 18.718], [0.354, 6.849, 18.7], [-5.838, 6.514, 18.665], [1.275, 2.541, 20.917], [-0.127, 4.955, 20.915], [-1.528, 7.366, 20.905], [-2.924, 9.776, 20.916], [-1.109, 1.158, 20.921], [-2.515, 3.567, 20.919], [-3.916, 5.977, 20.91], [-5.315, 8.394, 20.911]]}}, {"contact_face": "(311)", "contact_strains_percent": [-1.1, -5.3], "area_angstrom2": 52.8, "formula": "Au38Ga54N48", "electron_barrier_eV": 0.8, "hole_barrier_eV": 2.35, "interface_energy_J_per_m2": 1.18, "rough_electron_barrier_at_the_opposite_face_eV": 0.96, "k_mesh": [4, 4, 1], "largest_force_eV_per_angstrom": 0.106, "relaxation_settled": true, "thickest_mixed_layer_angstrom": 0.0, "contact_atoms": 38, "contact_atoms_over_3.6_angstrom_from_the_semiconductors": 24, "structure_from_the_learned_potential": {"lattice_angstrom": [[-3.188, 5.523, 0.0], [-6.377, -5.523, 0.0], [1.696, 2.02, 36.311]], "species": ["Au", "Au", "Au", "Au", "Au", "Au", "Au", "Au", "Au", "Au", "Au", "Ga", "Ga", "Ga", "Ga", "Ga", "Ga", "N", "N", "N", "N", "N", "N", "Ga", "Ga", "Ga", "Ga", "Ga", "Ga", "N", "N", "N", "N", "N", "N", "Ga", "Ga", "Ga", "Ga", "Ga", "Ga", "N", "N", "N", "N", "N", "N", "Ga", "Ga", "Ga", "Ga", "Ga", "Ga", "N", "N", "N", "N", "N", "N", "Ga", "Ga", "Ga", "Ga", "Ga", "Ga", "N", "N", "N", "N", "N", "N", "Ga", "Ga", "Ga", "Ga", "Ga", "Ga", "N", "N", "N", "N", "N", "N", "Ga", "Ga", "Ga", "Ga", "Ga", "Ga", "N", "N", "N", "N", "N", "N", "Ga", "Ga", "Ga", "Ga", "Ga", "Ga", "N", "N", "N", "N", "N", "N", "Ga", "Ga", "Ga", "Ga", "Ga", "Ga", "Au", "Au", "Au", "Au", "Au", "Au", "Au", "Au", "Au", "Au", "Au", "Au", "Au", "Au", "Au", "Au", "Au", "Au", "Au", "Au", "Au", "Au", "Au", "Au", "Au", "Au", "Au"], "cartesian_positions_angstrom": [[-3.325, -0.503, -15.484], [-2.622, 2.27, -15.529], [-4.068, -3.274, -15.315], [-8.2, -0.484, -15.395], [-5.168, 2.53, -13.24], [-3.84, 4.889, -13.211], [-6.524, 0.153, -13.202], [-5.694, -3.829, -13.062], [-7.917, -2.228, -13.148], [-2.937, 0.918, -13.085], [-4.318, -1.468, -13.031], [-4.785, 2.75, -10.715], [-3.198, -0.0, -10.699], [-7.965, -2.764, -10.681], [-0.012, 0.005, -10.729], [-6.371, -0.007, -10.689], [-4.798, -2.752, -10.719], [-7.976, 0.918, -10.07], [-3.196, 3.682, -10.071], [-3.185, -1.847, -10.06], [-4.786, 0.919, -10.043], [-6.378, -1.84, -10.031], [-1.594, 0.916, -10.046], [-7.973, 0.918, -8.093], [-4.783, 0.918, -8.08], [-3.19, 3.68, -8.094], [-3.188, -1.846, -8.089], [-6.375, -1.843, -8.076], [-1.593, 0.916, -8.084], [0.002, -0.004, -7.469], [-4.781, -2.767, -7.466], [-3.189, -0.006, -7.467], [-1.598, 2.758, -7.467], [-4.781, 2.76, -7.468], [-6.379, -0.001, -7.464], [-6.377, 0.0, -5.502], [-4.781, 2.762, -5.503], [-4.781, -2.763, -5.503], [-3.188, -0.002, -5.503], [-7.972, -2.762, -5.503], [0.001, -0.001, -5.504], [-7.972, 0.919, -4.875], [-3.188, -1.843, -4.875], [-6.377, -1.842, -4.877], [-4.782, 0.92, -4.876], [-3.189, 3.681, -4.875], [-1.594, 0.919, -4.876], [-7.971, 0.92, -2.917], [-3.188, -1.841, -2.917], [-6.377, -1.841, -2.917], [-4.783, 0.92, -2.917], [-3.188, 3.682, -2.917], [-1.594, 0.92, -2.917], [-6.377, 0.0, -2.277], [-4.783, 2.761, -2.277], [-4.783, -2.761, -2.277], [-3.188, 0.0, -2.277], [-7.971, -2.761, -2.277], [0.0, 0.0, -2.277], [-6.377, 0.0, -0.32], [-4.783, 2.761, -0.32], [-4.783, -2.761, -0.32], [-3.188, 0.0, -0.32], [-7.971, -2.761, -0.32], [0.0, 0.0, -0.32], [-7.971, 0.92, 0.32], [-3.188, -1.841, 0.32], [-6.377, -1.841, 0.32], [-4.783, 0.92, 0.32], [-3.188, 3.682, 0.32], [-1.594, 0.92, 0.32], [-7.971, 0.92, 2.277], [-3.188, -1.841, 2.277], [-6.377, -1.841, 2.277], [-4.783, 0.92, 2.277], [-3.188, 3.682, 2.277], [-1.594, 0.92, 2.277], [-6.377, 0.0, 2.917], [-4.783, 2.761, 2.917], [-4.783, -2.761, 2.917], [-3.188, 0.0, 2.917], [-7.971, -2.761, 2.917], [0.0, 0.0, 2.917], [-6.372, 0.001, 4.862], [-4.792, 2.763, 4.866], [-4.775, -2.755, 4.862], [-3.19, -0.002, 4.867], [-7.966, -2.762, 4.859], [-0.001, 0.01, 4.854], [-7.969, 0.925, 5.506], [-3.194, -1.837, 5.55], [-6.368, -1.841, 5.51], [-4.782, 0.92, 5.52], [-3.189, 3.688, 5.47], [-1.598, 0.92, 5.51], [-3.191, 3.694, 7.392], [-7.969, 0.918, 7.445], [-6.363, -1.842, 7.453], [-1.594, 0.928, 7.455], [-4.788, 0.918, 7.467], [-3.192, -1.834, 7.516], [-7.969, -2.745, 8.04], [-4.773, 2.771, 8.069], [-0.009, 0.001, 8.07], [-6.375, -0.004, 8.108], [-3.185, 0.01, 8.149], [-4.791, -2.782, 8.165], [-4.384, 2.675, 9.976], [-1.795, 2.988, 9.982], [-9.365, -0.154, 10.015], [-6.694, -0.138, 10.053], [-3.17, 0.344, 10.088], [-4.866, -2.923, 10.111], [-6.104, 1.847, 11.594], [-4.83, -0.93, 11.599], [-6.807, -3.761, 11.609], [-1.644, -0.992, 11.639], [-2.356, 3.512, 12.986], [-3.217, 0.885, 13.035], [-7.992, 0.681, 13.16], [-4.99, 2.813, 14.042], [-5.574, -0.015, 14.215], [-6.317, -2.69, 14.222], [-0.845, -0.011, 14.28], [-3.256, -0.811, 15.547], [-7.194, 1.988, 15.626], [-2.448, 1.962, 15.606], [-7.98, -0.819, 15.658], [-5.604, -1.611, 16.945], [-6.426, -4.387, 16.919], [-4.839, 1.154, 16.923], [-4.084, 3.9, 16.864], [-8.061, -2.426, 18.213], [-2.473, 0.341, 18.265], [-7.204, 0.345, 18.289], [-3.22, -2.409, 18.321], [-4.041, 2.291, 19.678], [-4.786, -0.455, 19.722], [-3.272, 5.06, 19.568], [-5.63, -3.196, 19.589]]}, "structure_relaxed_in_r2scan": {"lattice_angstrom": [[-3.188, 5.523, 0.0], [-6.377, -5.523, 0.0], [1.726, 2.039, 36.193]], "species": ["Au", "Au", "Au", "Au", "Au", "Au", "Au", "Au", "Au", "Au", "Au", "Ga", "Ga", "Ga", "Ga", "Ga", "Ga", "N", "N", "N", "N", "N", "N", "Ga", "Ga", "Ga", "Ga", "Ga", "Ga", "N", "N", "N", "N", "N", "N", "Ga", "Ga", "Ga", "Ga", "Ga", "Ga", "N", "N", "N", "N", "N", "N", "Ga", "Ga", "Ga", "Ga", "Ga", "Ga", "N", "N", "N", "N", "N", "N", "Ga", "Ga", "Ga", "Ga", "Ga", "Ga", "N", "N", "N", "N", "N", "N", "Ga", "Ga", "Ga", "Ga", "Ga", "Ga", "N", "N", "N", "N", "N", "N", "Ga", "Ga", "Ga", "Ga", "Ga", "Ga", "N", "N", "N", "N", "N", "N", "Ga", "Ga", "Ga", "Ga", "Ga", "Ga", "N", "N", "N", "N", "N", "N", "Ga", "Ga", "Ga", "Ga", "Ga", "Ga", "Au", "Au", "Au", "Au", "Au", "Au", "Au", "Au", "Au", "Au", "Au", "Au", "Au", "Au", "Au", "Au", "Au", "Au", "Au", "Au", "Au", "Au", "Au", "Au", "Au", "Au", "Au"], "cartesian_positions_angstrom": [[-3.34, -0.517, -15.474], [-2.654, 2.268, -15.504], [-4.097, -3.286, -15.277], [-8.246, -0.506, -15.375], [-5.164, 2.547, -13.256], [-3.832, 4.896, -13.176], [-6.536, 0.161, -13.202], [-5.697, -3.819, -13.013], [-7.921, -2.228, -13.136], [-2.95, 0.911, -13.075], [-4.328, -1.458, -13.001], [-4.774, 2.752, -10.744], [-3.193, -0.009, -10.723], [-7.961, -2.77, -10.69], [-0.004, 0.008, -10.75], [-6.367, -0.01, -10.697], [-4.792, -2.755, -10.732], [-7.968, 0.916, -10.066], [-3.19, 3.682, -10.073], [-3.176, -1.852, -10.063], [-4.781, 0.92, -10.053], [-6.372, -1.84, -10.031], [-1.59, 0.915, -10.047], [-7.971, 0.92, -8.099], [-4.78, 0.923, -8.095], [-3.188, 3.684, -8.106], [-3.184, -1.844, -8.099], [-6.373, -1.84, -8.082], [-1.591, 0.918, -8.092], [0.004, -0.002, -7.463], [-4.778, -2.764, -7.461], [-3.188, -0.003, -7.464], [-1.596, 2.762, -7.462], [-4.778, 2.763, -7.463], [-6.376, 0.004, -7.46], [-6.378, 0.001, -5.504], [-4.782, 2.761, -5.506], [-4.782, -2.763, -5.504], [-3.19, -0.002, -5.506], [-7.974, -2.762, -5.506], [0.0, -0.002, -5.506], [-7.972, 0.919, -4.871], [-3.188, -1.842, -4.871], [-6.377, -1.842, -4.873], [-4.782, 0.92, -4.872], [-3.189, 3.681, -4.871], [-1.595, 0.919, -4.873], [-7.971, 0.92, -2.917], [-3.188, -1.841, -2.917], [-6.377, -1.841, -2.917], [-4.783, 0.92, -2.917], [-3.188, 3.682, -2.917], [-1.594, 0.92, -2.917], [-6.377, 0.0, -2.277], [-4.783, 2.761, -2.277], [-4.783, -2.761, -2.277], [-3.188, 0.0, -2.277], [-7.971, -2.761, -2.277], [0.0, 0.0, -2.277], [-6.377, 0.0, -0.32], [-4.783, 2.761, -0.32], [-4.783, -2.761, -0.32], [-3.188, 0.0, -0.32], [-7.971, -2.761, -0.32], [0.0, 0.0, -0.32], [-7.971, 0.92, 0.32], [-3.188, -1.841, 0.32], [-6.377, -1.841, 0.32], [-4.783, 0.92, 0.32], [-3.188, 3.682, 0.32], [-1.594, 0.92, 0.32], [-7.971, 0.92, 2.277], [-3.188, -1.841, 2.277], [-6.377, -1.841, 2.277], [-4.783, 0.92, 2.277], [-3.188, 3.682, 2.277], [-1.594, 0.92, 2.277], [-6.377, 0.0, 2.917], [-4.783, 2.761, 2.917], [-4.783, -2.761, 2.917], [-3.188, 0.0, 2.917], [-7.971, -2.761, 2.917], [0.0, 0.0, 2.917], [-6.375, 0.002, 4.869], [-4.798, 2.761, 4.875], [-4.776, -2.752, 4.87], [-3.194, -0.003, 4.878], [-7.969, -2.764, 4.865], [-0.008, 0.011, 4.86], [-7.973, 0.927, 5.501], [-3.196, -1.837, 5.557], [-6.372, -1.839, 5.505], [-4.786, 0.92, 5.523], [-3.193, 3.688, 5.461], [-1.603, 0.921, 5.513], [-3.195, 3.694, 7.386], [-7.976, 0.923, 7.443], [-6.37, -1.831, 7.454], [-1.602, 0.93, 7.472], [-4.792, 0.924, 7.485], [-3.187, -1.832, 7.543], [-7.974, -2.738, 8.032], [-4.765, 2.774, 8.08], [-0.012, -0.001, 8.059], [-6.386, 0.007, 8.103], [-3.19, 0.015, 8.166], [-4.799, -2.776, 8.159], [-4.336, 2.707, 10.001], [-1.77, 3.02, 9.993], [-9.37, -0.184, 10.015], [-6.743, -0.142, 10.054], [-3.207, 0.366, 10.122], [-4.903, -2.877, 10.104], [-6.14, 1.879, 11.539], [-4.905, -0.892, 11.608], [-6.784, -3.766, 11.602], [-1.646, -0.98, 11.636], [-2.349, 3.487, 12.981], [-3.212, 0.839, 13.051], [-7.95, 0.668, 13.156], [-5.016, 2.786, 13.968], [-5.561, -0.053, 14.246], [-6.294, -2.743, 14.187], [-0.818, -0.067, 14.261], [-3.227, -0.827, 15.566], [-7.175, 1.969, 15.627], [-2.423, 1.94, 15.588], [-7.963, -0.854, 15.648], [-5.591, -1.624, 16.923], [-6.412, -4.398, 16.884], [-4.821, 1.143, 16.889], [-4.058, 3.876, 16.823], [-8.065, -2.438, 18.17], [-2.473, 0.327, 18.201], [-7.198, 0.352, 18.225], [-3.212, -2.4, 18.275], [-4.04, 2.281, 19.679], [-4.774, -0.452, 19.715], [-3.272, 5.055, 19.515], [-5.628, -3.186, 19.542]]}}, {"contact_face": "(110)", "contact_strains_percent": [-3.4, -5.3], "area_angstrom2": 44.0, "formula": "Au35Ga45N40", "electron_barrier_eV": 0.66, "hole_barrier_eV": 2.49, "interface_energy_J_per_m2": 1.14, "rough_electron_barrier_at_the_opposite_face_eV": 1.02, "k_mesh": [6, 4, 1], "largest_force_eV_per_angstrom": 0.084, "relaxation_settled": true, "thickest_mixed_layer_angstrom": 0.0, "contact_atoms": 35, "contact_atoms_over_3.6_angstrom_from_the_semiconductors": 24, "structure_from_the_learned_potential": {"lattice_angstrom": [[4.783, 2.761, 0.0], [-6.377, 5.523, 0.0], [-0.464, -0.058, 37.622]], "species": ["Au", "Au", "Au", "Au", "Au", "Au", "Au", "Au", "Au", "Au", "Ga", "Ga", "Ga", "Ga", "Ga", "N", "N", "N", "N", "N", "Ga", "Ga", "Ga", "Ga", "Ga", "N", "N", "N", "N", "N", "Ga", "Ga", "Ga", "Ga", "Ga", "N", "N", "N", "N", "N", "Ga", "Ga", "Ga", "Ga", "Ga", "N", "N", "N", "N", "N", "Ga", "Ga", "Ga", "Ga", "Ga", "N", "N", "N", "N", "N", "Ga", "Ga", "Ga", "Ga", "Ga", "N", "N", "N", "N", "N", "Ga", "Ga", "Ga", "Ga", "Ga", "N", "N", "N", "N", "N", "Ga", "Ga", "Ga", "Ga", "Ga", "N", "N", "N", "N", "N", "Ga", "Ga", "Ga", "Ga", "Ga", "Au", "Au", "Au", "Au", "Au", "Au", "Au", "Au", "Au", "Au", "Au", "Au", "Au", "Au", "Au", "Au", "Au", "Au", "Au", "Au", "Au", "Au", "Au", "Au", "Au"], "cartesian_positions_angstrom": [[2.224, 4.769, -15.629], [-0.159, 3.388, -15.613], [-4.576, 5.507, -15.458], [-2.186, 6.89, -15.458], [-0.098, 0.542, -13.226], [2.281, 1.952, -13.205], [-2.764, 5.153, -13.179], [-0.356, 6.509, -13.155], [-1.429, 2.853, -13.164], [0.971, 4.238, -13.059], [1.604, 2.765, -10.753], [0.015, 5.52, -10.741], [-0.003, 0.009, -10.699], [-3.176, 5.505, -10.673], [-1.591, 2.761, -10.661], [-4.774, 6.44, -10.076], [-1.587, 6.448, -10.068], [3.186, 3.674, -10.05], [0.013, 3.681, -10.047], [-3.191, 3.672, -10.033], [1.595, 0.92, -8.095], [-1.59, 6.44, -8.091], [0.004, 3.679, -8.084], [3.186, 3.675, -8.084], [-3.192, 3.675, -8.074], [-3.188, 5.522, -7.472], [-6.374, 5.519, -7.472], [-1.593, 2.755, -7.464], [1.594, 2.754, -7.465], [-0.004, 5.518, -7.461], [-3.188, 5.523, -5.505], [-1.593, 2.759, -5.501], [-0.001, 5.521, -5.499], [0.002, -0.001, -5.505], [1.595, 2.759, -5.501], [-4.783, 6.441, -4.875], [-3.188, 3.681, -4.876], [-1.595, 6.442, -4.875], [3.189, 3.679, -4.876], [0.0, 3.68, -4.874], [-4.783, 6.443, -2.917], [-3.188, 3.682, -2.917], [-1.594, 6.443, -2.917], [3.188, 3.682, -2.917], [0.0, 3.682, -2.917], [-3.188, 5.522, -2.277], [-1.594, 2.761, -2.277], [0.0, 5.522, -2.277], [0.0, 0.0, -2.277], [1.594, 2.761, -2.277], [-3.188, 5.522, -0.32], [-1.594, 2.761, -0.32], [0.0, 5.522, -0.32], [0.0, 0.0, -0.32], [1.594, 2.761, -0.32], [-4.783, 6.443, 0.32], [-3.188, 3.682, 0.32], [-1.594, 6.443, 0.32], [3.188, 3.682, 0.32], [0.0, 3.682, 0.32], [-4.783, 6.443, 2.277], [-3.188, 3.682, 2.277], [-1.594, 6.443, 2.277], [3.188, 3.682, 2.277], [0.0, 3.682, 2.277], [-3.188, 5.522, 2.917], [-1.594, 2.761, 2.917], [0.0, 5.522, 2.917], [0.0, 0.0, 2.917], [1.594, 2.761, 2.917], [-3.189, 5.536, 4.863], [-1.59, 2.766, 4.85], [-0.006, 5.528, 4.859], [0.009, -0.003, 4.863], [1.594, 2.758, 4.86], [-4.784, 6.443, 5.541], [-3.189, 3.689, 5.489], [-1.598, 6.446, 5.541], [3.193, 3.682, 5.489], [0.002, 3.686, 5.501], [-3.185, 3.681, 7.413], [3.187, 3.692, 7.414], [0.002, 3.687, 7.439], [-1.592, 6.442, 7.494], [1.59, 0.928, 7.495], [-1.585, 2.771, 8.054], [1.599, 2.772, 8.091], [0.008, 5.526, 8.092], [-3.193, 5.51, 8.131], [4.766, 2.769, 8.135], [-1.792, 2.658, 10.0], [1.714, 3.101, 10.022], [0.344, 5.464, 10.025], [-3.228, 5.239, 10.047], [4.508, 2.875, 10.055], [0.102, 2.095, 11.633], [-1.338, 4.586, 11.643], [-5.086, 4.579, 11.713], [-3.382, 7.11, 11.717], [-2.325, 2.336, 13.207], [4.36, 3.129, 13.723], [-3.067, 4.962, 13.766], [1.576, 2.419, 14.034], [-0.326, 5.733, 14.038], [-0.697, 3.318, 15.53], [-4.972, 5.434, 15.754], [-2.601, 6.843, 15.757], [1.7, 4.7, 15.825], [-2.804, 4.367, 17.289], [1.538, 2.316, 17.319], [-0.447, 5.756, 17.316], [-0.842, 0.968, 17.291], [-2.624, 6.796, 18.896], [1.746, 4.742, 18.928], [-5.016, 5.417, 18.896], [-0.646, 3.36, 18.936], [-0.819, 0.901, 20.507], [-2.854, 4.427, 20.554], [1.575, 2.277, 20.5], [-0.465, 5.812, 20.549]]}, "structure_relaxed_in_r2scan": {"lattice_angstrom": [[4.783, 2.761, 0.0], [-6.377, 5.523, 0.0], [-0.469, -0.083, 37.439]], "species": ["Au", "Au", "Au", "Au", "Au", "Au", "Au", "Au", "Au", "Au", "Ga", "Ga", "Ga", "Ga", "Ga", "N", "N", "N", "N", "N", "Ga", "Ga", "Ga", "Ga", "Ga", "N", "N", "N", "N", "N", "Ga", "Ga", "Ga", "Ga", "Ga", "N", "N", "N", "N", "N", "Ga", "Ga", "Ga", "Ga", "Ga", "N", "N", "N", "N", "N", "Ga", "Ga", "Ga", "Ga", "Ga", "N", "N", "N", "N", "N", "Ga", "Ga", "Ga", "Ga", "Ga", "N", "N", "N", "N", "N", "Ga", "Ga", "Ga", "Ga", "Ga", "N", "N", "N", "N", "N", "Ga", "Ga", "Ga", "Ga", "Ga", "N", "N", "N", "N", "N", "Ga", "Ga", "Ga", "Ga", "Ga", "Au", "Au", "Au", "Au", "Au", "Au", "Au", "Au", "Au", "Au", "Au", "Au", "Au", "Au", "Au", "Au", "Au", "Au", "Au", "Au", "Au", "Au", "Au", "Au", "Au"], "cartesian_positions_angstrom": [[2.264, 4.753, -15.568], [-0.119, 3.378, -15.548], [-4.574, 5.531, -15.409], [-2.188, 6.918, -15.41], [-0.112, 0.56, -13.216], [2.26, 1.984, -13.21], [-2.773, 5.182, -13.171], [-0.356, 6.524, -13.144], [-1.42, 2.889, -13.136], [0.977, 4.271, -13.001], [1.598, 2.764, -10.78], [0.009, 5.515, -10.762], [-0.007, 0.004, -10.724], [-3.181, 5.501, -10.702], [-1.6, 2.759, -10.661], [-4.779, 6.438, -10.086], [-1.593, 6.445, -10.073], [3.182, 3.67, -10.052], [0.006, 3.676, -10.046], [-3.199, 3.671, -10.031], [1.594, 0.921, -8.114], [-1.591, 6.441, -8.107], [0.005, 3.68, -8.095], [3.185, 3.673, -8.097], [-3.195, 3.676, -8.085], [-3.189, 5.525, -7.469], [-6.373, 5.52, -7.469], [-1.594, 2.756, -7.462], [1.594, 2.754, -7.46], [-0.006, 5.519, -7.456], [-3.189, 5.524, -5.511], [-1.594, 2.758, -5.507], [-0.002, 5.521, -5.504], [0.002, -0.001, -5.512], [1.594, 2.758, -5.507], [-4.783, 6.44, -4.871], [-3.189, 3.682, -4.872], [-1.596, 6.443, -4.871], [3.189, 3.679, -4.872], [0.0, 3.679, -4.87], [-4.783, 6.443, -2.917], [-3.188, 3.682, -2.917], [-1.594, 6.443, -2.917], [3.188, 3.682, -2.917], [0.0, 3.682, -2.917], [-3.188, 5.522, -2.277], [-1.594, 2.761, -2.277], [0.0, 5.522, -2.277], [0.0, 0.0, -2.277], [1.594, 2.761, -2.277], [-3.188, 5.522, -0.32], [-1.594, 2.761, -0.32], [0.0, 5.522, -0.32], [0.0, 0.0, -0.32], [1.594, 2.761, -0.32], [-4.783, 6.443, 0.32], [-3.188, 3.682, 0.32], [-1.594, 6.443, 0.32], [3.188, 3.682, 0.32], [0.0, 3.682, 0.32], [-4.783, 6.443, 2.277], [-3.188, 3.682, 2.277], [-1.594, 6.443, 2.277], [3.188, 3.682, 2.277], [0.0, 3.682, 2.277], [-3.188, 5.522, 2.917], [-1.594, 2.761, 2.917], [0.0, 5.522, 2.917], [0.0, 0.0, 2.917], [1.594, 2.761, 2.917], [-3.192, 5.54, 4.873], [-1.592, 2.768, 4.858], [-0.011, 5.53, 4.868], [0.008, -0.002, 4.873], [1.59, 2.758, 4.869], [-4.787, 6.445, 5.546], [-3.191, 3.692, 5.484], [-1.6, 6.449, 5.545], [3.19, 3.684, 5.484], [0.0, 3.689, 5.499], [-3.184, 3.69, 7.416], [3.187, 3.698, 7.416], [-0.002, 3.694, 7.451], [-1.596, 6.449, 7.518], [1.588, 0.932, 7.52], [-1.588, 2.777, 8.05], [1.596, 2.785, 8.089], [0.011, 5.534, 8.092], [-3.195, 5.511, 8.145], [4.758, 2.778, 8.15], [-1.799, 2.641, 10.018], [1.743, 3.116, 10.031], [0.378, 5.5, 10.034], [-3.223, 5.182, 10.075], [4.436, 2.91, 10.077], [0.128, 2.124, 11.649], [-1.283, 4.587, 11.646], [-5.144, 4.591, 11.722], [-3.401, 7.078, 11.734], [-2.363, 2.305, 13.178], [4.375, 3.141, 13.728], [-3.046, 4.951, 13.744], [1.602, 2.407, 14.069], [-0.302, 5.72, 14.06], [-0.712, 3.277, 15.51], [-4.955, 5.416, 15.738], [-2.589, 6.833, 15.736], [1.694, 4.666, 15.82], [-2.794, 4.343, 17.236], [1.542, 2.298, 17.288], [-0.442, 5.734, 17.256], [-0.834, 0.95, 17.25], [-2.604, 6.757, 18.829], [1.746, 4.74, 18.869], [-4.994, 5.377, 18.838], [-0.648, 3.36, 18.877], [-0.805, 0.88, 20.382], [-2.837, 4.409, 20.502], [1.587, 2.261, 20.374], [-0.45, 5.794, 20.488]]}}], "notes_on_the_results": {"known_limit": "This design's search didn't favour stoichiometric faces.", "notes": ["the chemical potentials given are in the middle of the range that the two crystals allow; the search could add or remove atoms at those, as if from a reservoir, and the interface energy includes what that gained; had the two crystals been their only source, with pure elements left over, the same cells would give about 1.6 J/m², or less if those elements reacted in turn"]}, "run_times": ["structure search with the learned potential PET-MAD, 6 runs (79 to 183 atoms): 380 to 654 s each on 16 vCPUs (AMD EPYC).", "r²SCAN relaxation in our DFT code, 4 runs (120 to 183 atoms): 150 to 430 s each on 16 vCPUs (AMD EPYC, Intel Xeon).", "r²SCAN single point in our DFT code (183 atoms): 1,877 s on 16 vCPUs (Intel Xeon).", "r²SCAN single point in our DFT code, 3 runs (120 to 178 atoms): 229 to 384 s each on 16 vCPUs (AMD EPYC, Intel Xeon)."]}